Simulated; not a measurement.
{"formula": "Hf6CuZn5", "space_group": "Immm", "property": "relaxed structure and formation energy", "method": {"name": "r²SCAN", "program": "dft", "known_error": "On alloys and other crystals with few anions or none in our tests, it missed measured formation enthalpies by 0.05 eV per atom and volumes by 1.5% on average. Its competing phases and elements may have used any of our builds. Put on one zero, their energies agreed within 0.13 meV per atom in nine of ten, but about one magnetic run in fifty ended in another state."}, "notes": ["A learned potential took the relaxation's first steps, and DFT finished it. No distortion of lower symmetry was looked for, except any that an order of spins or orbitals brings, so the crystal may be unstable against one.", "The values with spin–orbit coupling rest on a further run, with no atom moved. All the others leave it out.", "The hull is built from a list of measured and predicted phases of these elements, in the same method. Most of those were relaxed by a learned potential and then loosely by DFT, which in a few left the potential's cell as it was.", "In our tests the cohesive energies of 22 transition metals missed by 0.4 eV per atom on average, and a compound carries its elements' errors in proportion.", "The states at the Fermi level are averaged over about 0.1 eV.", "A label such as Hf1 counts that element's sites, in the structure's order.", "The formation energy is relative to hcp Hf, fcc Cu and hcp Zn.", "Our list of phases has no other structure of this formula, so none was compared."], "structure": {"cell": {"a": 4.622, "b": 6.553, "c": 13.865}, "sites": [["Hf", "4g", 0, 0.2464, 0], ["Hf", "8l", 0, 0.2519, 0.3347], ["Cu", "2b", 0, 0.5, 0.5], ["Zn", "2c", 0.5, 0.5, 0], ["Zn", "4i", 0, 0, 0.1674], ["Zn", "4j", 0.5, 0, 0.3333]], "relaxed_in": "r²SCAN", "before_relaxation": {"source": "a calculated one from the Alexandria database", "space_group": "Immm", "cell": {"a": 4.648, "b": 6.612, "c": 13.962}, "sites": [["Hf", "4g", 0, 0.2462, 0], ["Hf", "8l", 0, 0.252, 0.3347], ["Cu", "2b", 0, 0.5, 0.5], ["Zn", "2c", 0.5, 0.5, 0], ["Zn", "4i", 0, 0, 0.1676], ["Zn", "4j", 0.5, 0, 0.3333]]}}, "values": {"formation_energy_eV_per_atom": -0.204, "energy_above_hull_meV_per_atom": 34, "cohesive_energy_eV_per_atom": 4.32, "band_gap_eV": 0.0, "states_at_fermi_level_per_eV_per_atom": 0.54, "unenhanced_sommerfeld_coefficient_mJ_per_K2_per_mol_of_atoms": 1.28, "density_g_per_cm3": 11.56, "volume_Å3_per_atom": 17.5, "magnetic_order": "none", "formation_energy_with_spin_orbit_eV_per_atom": -0.205, "band_gap_with_spin_orbit_eV": 0.0, "states_at_fermi_level_with_spin_orbit_per_eV_per_atom": 0.56, "dimensions_of_bonding": 3, "is_polar": false, "nearest_neighbours_Å": {"Hf–Cu": 2.81, "Hf–Zn": 2.82}, "neighbours": {"Hf1": "2 Cu at 2.82 Å, 6 Zn (2 at 2.83 and 4 at 2.85 Å) and 6 Hf (1 at 3.23, 4 at 3.25 and 1 at 3.32 Å)", "Hf2": "1 Cu at 2.81 Å, 7 Zn at 2.82 to 2.85 Å and 6 Hf (3 at 3.25 and 3 at 3.30 Å)", "Cu": "8 Hf (4 at 2.81 and 4 at 2.82 Å) and 6 Zn at 3.28 Å", "Zn1": "8 Hf (4 at 2.82 and 4 at 2.85 Å), 4 Zn at 3.27 Å and 2 Cu at 3.28 Å", "Zn2": "8 Hf (6 at 2.83 and 2 at 2.85 Å), 4 Zn (2 at 3.26 and 2 at 3.28 Å) and 2 Cu at 3.28 Å", "Zn3": "8 Hf (6 at 2.84 and 2 at 2.85 Å) and 6 Zn (2 at 3.26, 2 at 3.27 and 2 at 3.28 Å)"}, "lowest_mixture_of_other_formulas": [{"formula": "Hf6Zn7", "space_group": "R-3m", "share_of_atoms": 0.406, "formation_energy_eV_per_atom": -0.256, "structure_is_from": "OQMD"}, {"formula": "Hf2Zn", "space_group": "I4/mmm", "share_of_atoms": 0.344, "formation_energy_eV_per_atom": -0.202, "structure_is_from": "the Materials Project"}, {"formula": "HfCuZn", "space_group": "P-62m", "share_of_atoms": 0.25, "formation_energy_eV_per_atom": -0.256, "structure_is_from": "Alexandria"}], "energy_above_that_mixture_meV_per_atom": 34}, "notes_on_the_results": {"notes": ["No lower state came from starting with parallel or opposed spins."]}, "run_times": {"relaxation_and_ground_state": ["The learned potential PET-MAD, first guess at the structure, which DFT may not use (12 atoms): 13 s on 4 vCPUs (AMD EPYC).", "r²SCAN single point, 8 runs (12 atoms): from 17 s (160 k-points, light settings) to 45 s (160 k-points, spin-polarised, light settings) on 4 vCPUs (Intel Xeon), summing to 4.3 min.", "r²SCAN single point, 3 runs: from 21 s (12 atoms, 432 k-points) to 37 s (24 atoms, 80 k-points, spin-polarised, light settings) on 16 vCPUs (Intel Xeon), summing to 93 s.", "r²SCAN relaxation, 2 runs (12 atoms): 14 s (432 k-points, 4 steps) and 25 s (200 k-points, 5 steps) on 16 vCPUs.", "r²SCAN single point with band energies (12 atoms, 192 k-points, bands at 175 k-points): 12 s on 16 vCPUs (AMD EPYC).", "r²SCAN single point with density of states (12 atoms, 135 k-points, 1,080-point k-mesh for the density of states): 23 s on 16 vCPUs (Intel Xeon).", "r²SCAN+SOC single point with density of states (12 atoms, 135 k-points, 1,080-point k-mesh for the density of states): 1.8 min on 16 vCPUs (Intel Xeon).", "Together these used 91 vCPU-minutes."]}}